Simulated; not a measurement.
{"formula": "YNi3Ge2", "space_group": "C2/m", "property": "electric field gradients and quadrupole couplings", "method": {"name": "r²SCAN", "program": "our DFT code", "known_error": "In our tests on 74 crystals, none a known magnet or with a U, 83 quadrupole couplings lay typically 10% from the measured ones, but small ones can be far off, and in four salts with nearly degenerate d orbitals Fe's Mössbauer splittings were mostly 1.6 to 3 times too large."}, "notes": ["The gradients are for atoms at rest. Vzz is the tensor's principal value of largest size. A coupling is the size of eQVzz/h, for the isotope's tabulated quadrupole moment Q (Stone, IAEA, INDC(NDS)-0833, 2021). A site's number counts its element's sites in the structure's order.", "The gradients are those of the magnetic state, whose order, uneven filling of the orbitals or slight distortion can give a site a gradient or an asymmetry that the structure's symmetry forbids. Where it makes a site's atoms differ, the largest is given. An NQR line leaves out the hyperfine field of that order, which would split it."], "caution": "Some of these results are doubtful; see the notes after them.", "values": {"sites": {"Y1": {"Vzz_1e21_V_per_m2": -5.65, "asymmetry": 0.79}, "Y2": {"Vzz_1e21_V_per_m2": 2.48, "asymmetry": 0.06}, "Ni1": {"Vzz_1e21_V_per_m2": 1.83, "asymmetry": 0.22, "isotope": "61Ni", "quadrupole_coupling_size_MHz": 7.19, "highest_NQR_line_MHz": 3.62}, "Ni2": {"Vzz_1e21_V_per_m2": -2.6, "asymmetry": 0.66, "isotope": "61Ni", "quadrupole_coupling_size_MHz": 10.2, "highest_NQR_line_MHz": 5.44}, "Ni3": {"Vzz_1e21_V_per_m2": -1.54, "asymmetry": 0.85, "isotope": "61Ni", "quadrupole_coupling_size_MHz": 6.01, "highest_NQR_line_MHz": 3.35}, "Ni4": {"Vzz_1e21_V_per_m2": -2.06, "asymmetry": 0.51, "isotope": "61Ni", "quadrupole_coupling_size_MHz": 8.09, "highest_NQR_line_MHz": 4.22}, "Ni5": {"Vzz_1e21_V_per_m2": 1.6, "asymmetry": 0.52, "isotope": "61Ni", "quadrupole_coupling_size_MHz": 6.29, "highest_NQR_line_MHz": 3.28}, "Ge1": {"Vzz_1e21_V_per_m2": 2.85, "asymmetry": 0.03, "Vzz_axis": "at 68° to its shortest bond (to Ni)", "isotope": "73Ge", "quadrupole_coupling_size_MHz": 13.5, "highest_NQR_line_MHz": 2.25}, "Ge2": {"Vzz_1e21_V_per_m2": -1.03, "asymmetry": 0.98, "isotope": "73Ge", "quadrupole_coupling_size_MHz": 4.89, "highest_NQR_line_MHz": 0.747}, "Ge3": {"Vzz_1e21_V_per_m2": -3.11, "asymmetry": 0.89, "Vzz_axis": "along b", "isotope": "73Ge", "quadrupole_coupling_size_MHz": 14.7, "highest_NQR_line_MHz": 2.29}}}, "structure": {"cell": {"a": 15.489, "b": 3.828, "c": 9.375, "beta": 107}, "sites": [["Y", "2a", 0, 0, 0], ["Y", "4i", 0.1569, 0, 0.7015], ["Ni", "2d", 0, 0.5, 0.5], ["Ni", "4i", 0.0473, 0, 0.3406], ["Ni", "4i", 0.2143, 0, 0.391], ["Ni", "4i", 0.323, 0, 0.0306], ["Ni", "4i", 0.3758, 0, 0.7969], ["Ge", "4i", 0.1991, 0, 0.1303], ["Ge", "4i", 0.3594, 0, 0.5441], ["Ge", "4i", 0.4669, 0, 0.2238]], "relaxed_in": "r²SCAN", "starting_structure": "a calculated one from the Alexandria database"}, "ground_state": {"method": "r²SCAN", "program": "our DFT code", "energy_above_hull_meV_per_atom": 0, "magnetic_order": "ferromagnetic", "kind_of_order_is_decided_in_this_method": false}, "notes_on_the_results": {"notes": ["By Löwdin's projections, Ge1's p orbital along the axis of Vzz holds 1.07 electrons, and the two across it 1.10 each on average; Ge2's p orbital along the axis of Vzz holds 1.11 electrons, and the two across it 1.09 each on average; Ge3's p orbital along the axis of Vzz holds 1.11 electrons, and the two across it 1.08 each on average. These counts move charge from anions to cations, so they compare only between sites with like neighbours, and to about 0.03 electron. In our tests an imbalance of under 0.2 electron followed the gradient poorly.", "The gradient at Ni1, Ni2, Ni3, Ni4 and Ni5 is less sure than the known error says. In our repeats of gradients over 0.3 × 10²¹ V/m² that passed our other checks, our DFT code's and VASP's sizes differed by over a quarter at 17 of 48 sites of Ni and 12 of 44 of Ir, against 4% of all others.", "At Y1, Y2, Ni1, Ni2, Ni3, Ni4 and Ni5, a coarser mesh of k-points may change the gradient by up to a quarter, or by 0.04 × 10²¹ V/m² where it is small.", "Where the asymmetry is near 1, Vzz's sign and axis say little.", "The remaining notes are on the crystal's structure and ground state.", "The magnetic order is undecided, since the lowest states are too close to rank with confidence. DFT often gives a metal weak moments that the real one lacks, so this one's may not be real."]}, "run_times": {"this_property": ["Our DFT code, r²SCAN single point with electric field gradients, 2 runs (18 atoms, spin-polarised): 2.6 min (400 k-points) and 5.3 min (960 k-points) on 16 vCPUs (Intel Xeon).", "Our DFT code, r²SCAN single point (18 atoms, 392 k-points, spin-polarised): 2.5 min on 16 vCPUs (AMD EPYC).", "Together these used 2.8 vCPU-hours."]}}